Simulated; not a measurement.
{"formula": "La2Pd3Ga4Al", "space_group": "P-4m2", "property": "Bader charges", "method": {"name": "r²SCAN, with Bader's analysis of the density", "program": "our DFT code", "known_error": "In our tests on over 100 crystals, our DFT code's and VASP's mean charges of an element differed by 0.01 e in the median, and by about 0.3 e at most, in perchlorates, where our DFT code's match a calculation with all the electrons."}, "notes": ["Sites are numbered by element in the order of the structure's list, and are given only where an element's atoms differ by 0.05 e or more.", "A Bader charge is not an oxidation state: in a salt it's usually smaller, and in an alloy it also counts how the atoms share the space.", "Our own script averages the atoms' charges, and gives any maximum of the density on a bond between two like atoms of a non-metal or metalloid to those atoms.", "Electrons between the atoms, as in an electride, count as an atom's unless the density has a maximum there."], "values": {"mean_charges_e": {"La": 1.58, "Pd": -1.06, "Ga": -0.25, "Al": 1.04}, "charges_of_unlike_sites_e": {"Pd1": -0.96, "Pd2": -1.11, "Ga1": 0.17, "Ga2": 0.16, "Ga3": -0.67}, "mean_basin_volumes_Å3": {"La": 22.1, "Pd": 22.4, "Ga": 18.4, "Al": 12.7}}, "structure": {"cell": {"a": 4.308, "c": 10.654}, "sites": [["La", "2g", 0, 0.5, 0.2551], ["Pd", "1a", 0, 0, 0], ["Pd", "2g", 0, 0.5, 0.6268], ["Ga", "1c", 0.5, 0.5, 0.5], ["Ga", "1d", 0, 0, 0.5], ["Ga", "2g", 0, 0.5, 0.863], ["Al", "1b", 0.5, 0.5, 0]], "relaxed_in": "r²SCAN", "starting_structure": "a calculated one from the Alexandria database"}, "ground_state": {"method": "r²SCAN", "program": "our DFT code", "energy_above_hull_meV_per_atom": 47, "magnetic_order": "none"}, "run_times": {"this_property": ["Our DFT code, r²SCAN single point with Bader charges (10 atoms, 432 k-points): 39 s on 4 vCPUs (AMD EPYC)."]}}